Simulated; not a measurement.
{"material": "amorphous Hf₅₉Y₂₇Al₉La₅ oxynitride with 12% N", "family": "amorphous high-κ oxides", "design": {"base": "Hf", "second": "Al", "second_percent": 9, "third": "Y", "third_percent": 27, "fourth": "La", "fourth_percent": 5, "nitrogen": 12}, "nominal_atomic_percent": {"Al": 3.34, "Hf": 21.91, "La": 1.86, "N": 7.54, "O": 55.33, "Y": 10.02}, "method": "One cell of this glass, which learned potentials quenched from the melt and DFT then relaxed. One cell's values scatter about the glass's. Springs kept the hot anions from pairing. So fast a quench leaves more disorder than a real glass has, and the composition may really crystallise or unmix. VASP then calculated the cells in r²SCAN+rVV10 at one k-point, without spin. A cell counts as relaxed if no force is over 0.15 eV/Å. A learned potential proposes how the ions follow a strain or a field, and directions in which it slides are pinned. That can leave one cell's modulus a fifth too high. The moduli are Voigt's averages, an upper bound. Neighbours are counted within 1.32 times the cation's usual distance to its three nearest anions, and their means are over the cations. The mean bond length averages each kind of bond's median. The formation energy is from the elements' crystals and molecules, whose runs had their own cutoff and k-meshes, with no correction. The electrons' responses are plain r²SCAN's. The spectrum is of independent electrons on a finer mesh, with the empty bands raised by HSE06's shift. Tauc's line is fitted where α is 30,000 to 200,000 per cm, and no gap is given where it ends well below the cells' lowest transitions. The index is at 633 nm, from ε∞ in a finite field, with that spectrum's dispersion.", "check_against_measurements": {"summary": "Against measurements on dense films and bulk glasses of oxides and oxynitrides, this method's mean error, and its root-mean-square error in a change, were: density 1% low and 5% (45 cases); Young's modulus 18% low and 21% (29 cases); index 1% high and 3% (34 cases); dielectric constant κ 3% low and 37% (76 cases); Tauc gap 13% low and 23% (31 cases, and 1 with no value). Over amorphous materials of all sorts, they were 1% high and 2% for 50 bond lengths, and 1% high and 13% for 53 coordination numbers. No formation energy or thermal conductivity was compared.", "properties": {"density": {"bar": "met", "least_change_taken_as_resolved": "12%"}, "Young's modulus": {"bar": "missed, with an error in a change of 21% (23% among films), against a bar of 11% and 64% for predicting no change", "least_change_taken_as_resolved": "26%"}, "refractive index": {"bar": "missed, with an error in a change of 4.1% among films, against a bar of 3.5% and 19% for predicting no change", "least_change_taken_as_resolved": "7%"}, "dielectric constant κ": {"bar": "missed, with an error in a change of 37% (45% among films), against a bar of 15% and 90% for predicting no change", "least_change_taken_as_resolved": "57%"}, "Tauc gap": {"bar": "missed, with an error in a change of 23%, against a bar of 9% and 39% for predicting no change", "least_change_taken_as_resolved": "26%"}, "mean bond length": {"bar": "missed, with an error in a change of 2.7% among films, against a bar of 2% and 22% for predicting no change", "least_change_taken_as_resolved": "4%"}, "mean coordination number": {"bar": "missed, with an error in a change of 13% (15% among films), against a bar of 10% and 69% for predicting no change", "least_change_taken_as_resolved": "17%"}}}, "atoms_in_the_cell": {"Al": 3, "Hf": 22, "La": 1, "N": 8, "O": 53, "Y": 10}, "density_g_per_cm3": 7.582, "youngs_modulus_gpa": 118.772, "mean_coordination": 5.944, "mean_bond_length_angstrom": 2.15, "formation_energy_ev_per_atom": -3.424, "static_dielectric_constant": 18.268, "refractive_index": 2.086, "tauc_gap_ev": 4.32, "bulk_modulus_gpa": 110.043, "shear_modulus_gpa": 44.986, "electronic_dielectric_constant": 4.193, "hse06_gap_between_levels_at_gamma_ev": 3.86, "failures": [], "structure_from_the_learned_potential": {"cubic_cell_side_angstrom": 10.965, "positions_angstrom": {"Al": [[4.346, 0.436, 2.804], [5.074, 3.1, 6.89], [5.753, 10.17, 4.625]], "Hf": [[3.151, 4.964, 2.272], [3.939, 6.937, 5.907], [9.393, 8.151, 7.304], [9.154, 5.977, 2.05], [2.022, 1.96, 2.196], [1.235, 7.318, 0.04], [7.773, 7.803, 4.56], [2.103, 4.146, 5.304], [0.495, 7.515, 4.22], [7.206, 2.529, 5.241], [3.104, 8.752, 2.497], [5.825, 5.121, 3.927], [0.952, 3.514, 10.38], [5.039, 10.926, 7.556], [4.223, 4.283, 9.994], [10.123, 3.758, 4.723], [5.8, 2.682, 1.822], [4.008, 7.736, 8.993], [9.101, 8.661, 10.301], [1.269, 6.686, 7.885], [9.618, 5.663, 9.943], [9.939, 3.344, 7.712]], "La": [[6.026, 6.989, 0.961]], "N": [[10.891, 7.616, 9.18], [5.099, 4.753, 1.957], [8.71, 3.869, 6.096], [0.503, 3.094, 6.112], [6.115, 1.563, 6.799], [2.646, 10.855, 1.899], [5.984, 4.172, 5.713], [2.821, 8.104, 7.344]], "O": [[7.649, 1.846, 1.051], [1.06, 8.231, 2.059], [3.729, 5.345, 4.281], [8.377, 7.11, 8.994], [0.499, 5.362, 0.212], [8.064, 5.542, 0.454], [0.657, 1.915, 0.699], [2.605, 7.865, 4.421], [0.465, 5.525, 4.572], [5.323, 0.602, 1.288], [2.631, 8.754, 10.501], [4.121, 9.998, 3.911], [9.568, 7.447, 3.501], [3.385, 0.219, 6.506], [9.741, 3.501, 10.666], [8.896, 9.27, 5.617], [0.435, 10.951, 6.901], [2.602, 3.542, 9.111], [2.421, 6.346, 9.52], [2.503, 5.628, 6.573], [5.772, 6.993, 4.845], [4.015, 2.188, 2.827], [8.875, 9.668, 8.507], [7.408, 6.279, 3.055], [6.849, 9.241, 3.579], [3.421, 3.014, 6.301], [9.302, 10.907, 2.565], [8.387, 4.49, 8.727], [8.839, 1.768, 8.434], [8.246, 6.858, 6.288], [5.733, 9.579, 6.228], [4.747, 8.859, 1.428], [10.328, 10.185, 10.818], [9.98, 7.279, 0.627], [5.401, 3.966, 8.4], [2.701, 3.642, 0.728], [5.073, 9.44, 9.154], [6.094, 0.772, 3.813], [6.917, 3.406, 3.355], [2.931, 6.759, 1.53], [0.482, 1.311, 3.253], [1.854, 3.679, 3.315], [0.211, 7.729, 6.285], [7.544, 8.885, 0.522], [0.571, 9.624, 4.213], [9.056, 2.007, 4.286], [4.926, 6.186, 10.132], [3.781, 0.867, 9.034], [0.433, 2.183, 8.856], [5.587, 3.071, 10.821], [5.105, 6.756, 7.526], [0.058, 4.91, 8.519], [9.773, 4.24, 2.703]], "Y": [[3.951, 10.529, 10.775], [6.944, 5.478, 7.385], [2.022, 9.684, 5.972], [10.071, 0.115, 4.862], [7.282, 10.578, 1.879], [10.35, 0.272, 8.846], [0.312, 10.304, 1.888], [7.648, 2.839, 9.946], [9.627, 2.204, 1.88], [2.227, 1.783, 7.652]]}}, "structure_relaxed_by_dft": {"cubic_cell_side_angstrom": 10.95, "positions_angstrom": {"Al": [[4.328, 0.438, 2.808], [5.079, 3.087, 6.894], [5.731, 10.154, 4.623]], "Hf": [[3.14, 4.959, 2.273], [3.944, 6.922, 5.892], [9.375, 8.134, 7.292], [9.153, 5.967, 2.048], [2.006, 1.955, 2.18], [1.23, 7.317, 0.039], [7.77, 7.79, 4.547], [2.128, 4.134, 5.29], [0.5, 7.507, 4.221], [7.204, 2.538, 5.239], [3.094, 8.746, 2.489], [5.828, 5.112, 3.917], [0.946, 3.513, 10.355], [5.035, 10.91, 7.548], [4.201, 4.288, 9.982], [10.128, 3.753, 4.729], [5.791, 2.666, 1.821], [4.02, 7.733, 8.981], [9.077, 8.648, 10.283], [1.279, 6.666, 7.874], [9.609, 5.658, 9.93], [9.921, 3.338, 7.722]], "La": [[6.022, 6.979, 0.96]], "N": [[10.877, 7.596, 9.172], [5.09, 4.75, 1.945], [8.706, 3.878, 6.097], [0.518, 3.087, 6.119], [6.116, 1.554, 6.791], [2.636, 10.84, 1.902], [5.975, 4.172, 5.715], [2.823, 8.092, 7.333]], "O": [[7.629, 1.846, 1.032], [1.052, 8.211, 2.055], [3.728, 5.331, 4.272], [8.359, 7.102, 8.979], [0.496, 5.367, 0.218], [8.059, 5.505, 0.456], [0.636, 1.91, 0.693], [2.604, 7.847, 4.411], [0.493, 5.518, 4.555], [5.306, 0.603, 1.285], [2.631, 8.751, 10.487], [4.098, 9.985, 3.913], [9.564, 7.436, 3.493], [3.381, 0.233, 6.487], [9.737, 3.507, 10.622], [8.887, 9.256, 5.606], [0.439, 10.93, 6.893], [2.592, 3.539, 9.085], [2.434, 6.343, 9.52], [2.507, 5.616, 6.567], [5.768, 6.987, 4.82], [4.0, 2.192, 2.818], [8.868, 9.654, 8.493], [7.409, 6.261, 3.046], [6.837, 9.233, 3.586], [3.433, 3.01, 6.293], [9.272, 10.896, 2.568], [8.381, 4.487, 8.71], [8.817, 1.76, 8.428], [8.229, 6.847, 6.271], [5.686, 9.54, 6.22], [4.749, 8.863, 1.439], [10.325, 10.155, 10.804], [9.949, 7.274, 0.623], [5.398, 3.956, 8.405], [2.686, 3.646, 0.715], [5.089, 9.436, 9.153], [6.06, 0.767, 3.796], [6.906, 3.397, 3.352], [2.941, 6.757, 1.533], [0.474, 1.306, 3.254], [1.846, 3.661, 3.313], [0.213, 7.704, 6.284], [7.533, 8.862, 0.536], [0.566, 9.615, 4.207], [9.04, 2.008, 4.286], [4.95, 6.181, 10.099], [3.78, 0.871, 9.007], [0.426, 2.173, 8.844], [5.547, 3.06, 10.814], [5.105, 6.759, 7.51], [0.079, 4.897, 8.522], [9.774, 4.235, 2.704]], "Y": [[3.946, 10.525, 10.755], [6.937, 5.479, 7.384], [2.039, 9.674, 5.947], [10.063, 0.122, 4.872], [7.253, 10.557, 1.88], [10.338, 0.27, 8.843], [0.293, 10.286, 1.899], [7.599, 2.851, 9.916], [9.599, 2.204, 1.881], [2.206, 1.781, 7.611]]}}, "run_times": ["melt and quench on the learned potential PET-MAD-S 1.6 (with VASP's single points, to correct its pressure), 6 runs (97 to 102 atoms): 9,643 to 15,105 s each on 4 vCPUs (AMD EPYC).", "r²SCAN+rVV10 relaxation in VASP, 6 runs (97 to 102 atoms): 515 to 1,699 s each on 16 vCPUs (AMD EPYC).", "r²SCAN response to a field in VASP, 4 runs (97 to 102 atoms): 1,265 to 4,126 s each on 16 vCPUs (AMD EPYC, Intel Xeon).", "r²SCAN+rVV10 force constants in VASP, 4 runs (97 to 102 atoms): 705 to 2,020 s each on 16 vCPUs (AMD EPYC).", "r²SCAN+rVV10 elastic constants in VASP, 6 runs (97 to 102 atoms): 1,229 to 3,294 s each on 16 vCPUs (AMD EPYC).", "HSE06 levels in VASP, 4 runs (97 to 102 atoms): 317 to 450 s each on 16 vCPUs (AMD EPYC).", "r²SCAN optical spectrum in VASP, 4 runs (97 to 102 atoms): 793 to 1,290 s each on 16 vCPUs (AMD EPYC, Intel Xeon)."]}